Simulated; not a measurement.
{"formula": "YSiO2N", "space_group": "C2/c", "property": "point defect", "of": {"defect": "Al on Si's site", "site": ["Si", "8f", 0.205, 0.2106, 0.1211]}, "method": {"name": "r²SCAN supercell at one k-point, searched from several starting structures in PBEsol, corrected for its size, and set against HSE06's band edges", "program": "VASP 6.6.1, with our DFT code for the band edges and the permittivity, and pydefect 0.10.1 for the correction", "known_error": "Twenty-four acceptors' levels were 0.26 eV from measured ones on average, and mostly too deep; formation energies were 0.5 eV off for Schottky and Frenkel pairs, nearly all in halides, and a like calculation of neutral oxygen vacancies was 0.8 eV off."}, "notes": ["Each charge's spin was chosen at a k-point that splits degenerate levels, and in PBEsol unless another came close there, so a higher one may be the true one. Only the nearest neighbours are listed, so longer bonds may be left out. HSE06 often makes so wide a gap too narrow, by a few tenths of an eV or, in the widest, by over 2 eV, so levels may lie further from one edge or both than is given, and one just inside the true gap may be missed. The edges' error also passes into the formation energies of charged states, and of those with a shallow or localised carrier.", "The remaining notes are on the crystal's structure and ground state.", "The gap in r²SCAN is typically 20 to 30% too narrow, by our tests."], "caution": "Some of these results are doubtful; see the notes after them.", "values": {"host_band_gap_eV": 5.77, "stable_charges": [0, -1], "further_charges_may_be_stable": true, "transition_levels": [{"charges": "0/-1", "above_valence_band_eV": 1.06, "below_conduction_band_eV": 4.71}], "formation_energy_with_fermi_level_at_valence_band_top_eV": {"0": 3.06, "-1": 4.12}, "formation_energy_with_fermi_level_in_mid_gap_eV": 1.24, "growth_for_these_energies": {"favours_the_defect": "most", "chemical_potentials_from_elements_at_0_K_eV": {"Al": -2.3, "Si": -1.62}, "in_equilibrium_with": ["N₂ gas at 1000 K and 1 bar", "solid Si₃N₄ from the Materials Project", "solid Y₂O₃ from the Materials Project", "solid YAlO₃ from the Materials Project"]}, "unpaired_electrons": {"0": 1, "-1": 0}, "capture_of_a_carrier": {"charge_before": 0, "captures": "electron", "zero_phonon_line_eV": 4.71, "relaxation_energy_eV": 1.34, "mean_phonon_energy_meV": 68, "huang_rhys_factor": 19.6, "classical_barrier_to_nonradiative_capture_eV": 2.13, "emission_peak_if_radiative_eV": 3.37, "emission_width_at_300_K_eV": 0.76}}, "structure": {"cell": {"a": 7.03, "b": 12.197, "c": 18.19, "beta": 90.86}, "sites": [["Y", "4a", 0, 0, 0], ["Y", "4e", 0, 0.0084, 0.25], ["Y", "4e", 0, 0.3186, 0.25], ["Y", "4e", 0, 0.6551, 0.25], ["Y", "8f", 0.0196, 0.3344, 0.5006], ["Si", "8f", 0.0798, 0.1722, 0.6288], ["Si", "8f", 0.205, 0.2106, 0.1211], ["Si", "8f", 0.2161, 0.4562, 0.125], ["O", "8f", 0.1383, 0.1535, 0.1982], ["O", "8f", 0.1435, 0.1555, 0.042], ["O", "8f", 0.1641, 0.4841, 0.7028], ["O", "8f", 0.1663, 0.483, 0.5465], ["O", "8f", 0.1942, 0.1769, 0.708], ["O", "8f", 0.1966, 0.175, 0.5516], ["N", "8f", 0.0421, 0.0524, 0.8732], ["N", "8f", 0.0538, 0.2888, 0.8746], ["N", "8f", 0.0966, 0.3355, 0.123]], "relaxed_in": "r²SCAN", "starting_structure": "a measured one from the Crystallography Open Database"}, "ground_state": {"method": "r²SCAN", "program": "our DFT code", "energy_above_hull_meV_per_atom": 0, "magnetic_order": "none"}, "notes_on_the_results": {"notes": ["By its imaginary polar vibration the perfect crystal would distort at 0 K, and these numbers are for the undistorted form.", "Charges from +1 to −1 were calculated, in a supercell of 180 atoms whose images lie 12.2 Å apart. There, at one mean-value k-point, away from Γ, VASP relaxed twelve defect structures with PBEsol, and then, with r²SCAN, the best at each charge that the defect held. A relaxation stops, often at its first step in the second functional, once it is predicted to gain under 4 meV more in the first or 8 meV in the second, and that gain is counted. One that runs out of steps may have up to 50 meV left. The size correction (after Kumagai and Oba) uses a static permittivity taken as 11 to 32 by axis. In our DFT code's perturbation theory with r²SCAN a polar vibration is imaginary, at 31i cm⁻¹, so the crystal has no static permittivity of its own, and that vibration is taken as real and very soft. Of three sites it is on the one that is lowest at a charge of −1, by 0.01 and 0.01 eV in PBEsol. Its other charges were started only there, and on another site its levels may differ.", "Aligned by the mean electrostatic potential, HSE06's valence-band top lies 0.67 eV below r²SCAN's, and its conduction-band bottom 0.31 eV above r²SCAN's, whose gap is 4.80 eV with the supercell's settings. Unless it is said below, a deep level stays put while those edges move, so its depth changes by that edge's shift.", "At a charge of −1, it has 2 O at 1.76 Å and 2 N at 1.82 Å, where Si had 2 O at 1.64 Å and 2 N at 1.70 Å. At a charge of 0, with one unpaired electron and 82% of the atoms' spin on two N, it has 2 O at 1.75 Å and 2 N at 1.83 to 1.86 Å, where Si had 2 O at 1.64 Å and 2 N at 1.70 Å. At a charge of +1, with two unpaired electrons and 88% of the atoms' spin on three N, it has 2 O at 1.72 Å and 2 N at 1.86 Å, where Si had 2 O at 1.64 Å and 2 N at 1.70 Å.", "At a charge of 0 the defect can capture an electron from the conduction-band bottom, which frees 4.71 eV. The atoms then move, by 4.5 amu^½ Å in mass-weighted distance, and give 1.34 eV to phonons, so the emission peaks at 3.37 eV. Of that relaxation, 0.35 eV is the correction for the cell's size, mostly for the ions' polarisation beyond it. The motion and its forces are only those within the cell. By the forces that set off that motion, the phonons' mean energy is 68 meV, and so the Huang–Rhys factor is 20. That makes the band 0.71 eV wide at half its height in the cold, and 0.76 eV at 300 K. The two states' parabolas cross 2.1 eV up, which is the classical barrier to capture without light. Any error in HSE06's gap passes into these energies. Stiff modes rule the phonons' mean energy, so the Huang–Rhys factor is a lower bound. The electron is taken from its band's edge, though by this method it first traps itself in this crystal, by 0.35 eV, which would lower the zero-phonon line by as much. In our tests in GaN, this method's emission peaks were 0.15 to 0.9 eV too low.", "At a charge of +1, but for the move of the valence-band top to HSE06's, holes are bound hardly more deeply than in the perfect crystal, if at all, and may lie on the host. So that charge isn't counted. Whether a charge more positive than 0 is stable isn't known, since that turns on an energy that this method can't give.", "These numbers aren't settled, and are only for information. With the Fermi level at the valence-band top, the formation energy came out at 2.20 eV at a charge of +1. Counted from the valence-band top, the runs put the level (+1/0) at 0.86 eV.", "N₂ and O₂ are taken as no richer than at 1000 K and 1 bar, and all else is at 0 K. With the Fermi level less than 1.64 eV below the conduction-band bottom its energy is below zero, so it would form until it had pushed the Fermi level back."]}, "run_times": {"this_property": ["Our DFT code, r²SCAN single point (60 atoms, 12 k-points): 6 s on 16 vCPUs (AMD EPYC).", "Our DFT code, HSE06 single point with band energies (60 atoms, 9 k-points, bands at 4 k-points): 9.0 min on 16 vCPUs (AMD EPYC).", "Our DFT code, r²SCAN single point with band energies (60 atoms, 30 k-points, bands at 4 k-points): 13 s on 16 vCPUs (AMD EPYC).", "Our DFT code, r²SCAN DFPT Γ-point phonons, permittivity and Born charges with their ground state (60 atoms, 12 k-points, further k-points of its own for the field's response): 3.6 min on 16 vCPUs (AMD EPYC).", "pydefect, finite-size charge corrections, 13 runs: 2 to 4 s each on 4 vCPUs, summing to 40 s.", "Its runs, timed or not, include those on the perfect crystal, and any on an element, but not those behind its hull of competing phases."]}}